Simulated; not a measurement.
{"formula": "La3N2", "space_group": "P-3m1", "property": "plasma frequency and Fermi velocity", "method": {"name": "r²SCAN+rVV10", "program": "The DFT code and BoltzTraP2 26.3.1", "known_error": "In our tests on 28 metals, its plasma frequencies missed the measured ones by 13% in the median and were mostly too high, most of all in the magnets Fe and FeSn, at 1.7 and 2.6 times the measured."}, "notes": ["BoltzTraP2 interpolated the bands from 1429 irreducible k-points. The sums over the Fermi surface are at 300 K, without spin–orbit coupling. The plasma frequency is Drude's, unscreened. All electrons are taken to have one mean free path λ, which isn't calculated. Correlations that make electrons heavier are left out.", "These are the figures of the magnetic order that is given, and can change much with that order."], "caution": "The crystal's structure or ground state is in some doubt; see the notes after the results.", "values": {"plasma_frequency_eV": 3.05, "rms_fermi_velocity_1e5_m_per_s": 4.23, "resistivity_times_mean_free_path_1e-16_ohm_m2": 23.6, "lowest_plasma_frequency_eV": 2.52, "highest_plasma_frequency_eV": 3.28, "resistivity_times_mean_free_path_along_best_axis_1e-16_ohm_m2": 21.3, "resistivity_times_mean_free_path_along_worst_axis_1e-16_ohm_m2": 30.1, "spin_polarisation_of_current_percent": -7}, "structure": {"cell": {"a": 3.715, "c": 9.617}, "sites": [["La", "1a", 0, 0, 0], ["La", "2d", "1/3", "2/3", 0.3018], ["N", "2d", "1/3", "2/3", 0.8284]], "relaxed_in": "r²SCAN+rVV10", "starting_structure": "a calculated one from the Open Quantum Materials Database"}, "ground_state": {"method": "r²SCAN+rVV10", "program": "dft", "energy_above_hull_meV_per_atom": 3, "magnetic_order": "ferromagnetic", "kind_of_order_is_decided_in_this_method": false}, "notes_on_the_results": {"notes": ["The plasma frequency is 3.28 eV in the ab plane and 2.52 along c, with a root mean square of 3.05.", "The resistivity times λ is 21.3 × 10⁻¹⁶ Ω m² in the ab plane and 30.1 along c, with a harmonic mean of 23.6.", "The mean plasma frequency is 2.08 eV for the majority spin and 2.23 eV for the minority spin, which add in squares. In these sums the two spins have 0.19 and 0.27 states per eV and atom, with root-mean-square velocities of 4.48 and 4.04 × 10⁵ m/s. With one relaxation time, the current's spin polarisation is 7%, in favour of the minority spin.", "The remaining notes are on the crystal's structure and ground state.", "The magnetic order is undecided, since a rougher run with opposed spins, which are slight within the atomic spheres, ended near or below parallel spins and wasn't followed up. DFT often gives a metal weak moments that the real one lacks, so this one's may not be real."]}, "run_times": {"this_property": ["r²SCAN+rVV10 single point with band energies, 7 runs (5 atoms, 845 k-points, spin-polarised): from 13 s (bands at 78 k-points) to 20 s (bands at 1,429 k-points) on 16 vCPUs, summing to 1.9 min.", "BoltzTraP2, band interpolation and Boltzmann transport, 4 runs (5 atoms, 7 bands): from 4 s (78 irreducible k-points) to 12 s (1,429 irreducible k-points) on 4 vCPUs (AMD EPYC), summing to 26 s.", "Together these used 32 vCPU-minutes."]}}